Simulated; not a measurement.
{"formula": "Pd6GaAs", "space_group": "P4/mmm", "property": "band gap", "method": {"name": "HSE06, without phonons or spin–orbit coupling", "program": "dft", "known_error": "In our tests HSE06 closed several narrow gaps, of up to 0.3 eV, and an optical one of 0.75 eV. A zero can also be false where the real crystal has a lower symmetry."}, "structure": {"cell": {"a": 3.892, "c": 7.842}, "sites": [["Pd", "1a", 0, 0, 0], ["Pd", "1b", 0, 0, 0.5], ["Pd", "4i", 0, 0.5, 0.2487], ["Ga", "1c", 0.5, 0.5, 0], ["As", "1d", 0.5, 0.5, 0.5]], "relaxed_in": "r²SCAN", "starting_structure": "a guess, made by putting other elements into a known structure and scaling its cell"}, "values": {"band_gap_eV": 0.0}, "ground_state": {"method": "r²SCAN", "program": "dft", "energy_above_hull_meV_per_atom": 103, "band_gap_eV": 0.0, "magnetic_order": "none"}, "run_times": {"this_property": ["HSE06 single point with band energies (8 atoms, 128 k-points, bands at 4 k-points): 19 s on 16 vCPUs (AMD EPYC)."]}}